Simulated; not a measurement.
{"formula": "Sc6AgAl3", "space_group": "P2_1/m", "property": "Bader charges", "method": {"name": "r²SCAN, with Bader's analysis of the density", "program": "our DFT code", "known_error": "In our tests on over 100 crystals, our DFT code's and VASP's mean charges of an element differed by 0.01 e in the median, and by about 0.3 e at most, in perchlorates, where our DFT code's match a calculation with all the electrons."}, "notes": ["Sites are numbered by element in the order of the structure's list, and are given only where an element's atoms differ by 0.05 e or more.", "A Bader charge is not an oxidation state: in a salt it's usually smaller, and in an alloy it also counts how the atoms share the space.", "Our own script averages the atoms' charges, and gives any maximum of the density on a bond between two like atoms of a non-metal or metalloid to those atoms.", "Electrons between the atoms, as in an electride, count as an atom's unless the density has a maximum there."], "caution": "The crystal's structure or ground state is in some doubt; see the notes after the results.", "structure": {"cell": {"a": 8.391, "b": 4.87, "c": 10.697, "beta": 109.79}, "sites": [["Sc", "2e", 0.041, 0.25, 0.4214], ["Sc", "2e", 0.2469, 0.25, 0.0038], ["Sc", "2e", 0.3597, 0.25, 0.3356], ["Sc", "2e", 0.403, 0.25, 0.6286], ["Sc", "2e", 0.6628, 0.25, 0.2055], ["Sc", "2e", 0.8367, 0.25, 0.8335], ["Ag", "2e", 0.5419, 0.25, 0.9067], ["Al", "2e", 0.1083, 0.25, 0.7164], ["Al", "2e", 0.7291, 0.25, 0.5293], ["Al", "2e", 0.9713, 0.25, 0.1297]], "relaxed_in": "r²SCAN", "starting_structure": "a calculated one from the Alexandria database"}, "values": {"mean_charges_e": {"Sc": 1.23, "Ag": -2.01, "Al": -1.78}, "charges_of_unlike_sites_e": {"Sc1": 1.24, "Sc2": 1.38, "Sc3": 1.04, "Sc4": 1.14, "Sc5": 1.33, "Sc6": 1.23, "Al1": -1.52, "Al2": -2.18, "Al3": -1.64}, "mean_basin_volumes_Å3": {"Sc": 13.8, "Ag": 31.6, "Al": 30.4}}, "ground_state": {"method": "r²SCAN", "program": "our DFT code", "energy_above_hull_meV_per_atom": 41, "magnetic_order": "antiferromagnetic", "kind_of_order_is_decided_in_this_method": false}, "notes_on_the_results": {"notes": ["The remaining notes are on the crystal's structure and ground state.", "The magnetic order is undecided, since the lowest states are too close to rank with confidence. DFT often gives a metal weak moments that the real one lacks, so this one's may not be real."]}, "run_times": {"this_property": ["Our DFT code, r²SCAN single point with Bader charges (40 atoms, 120 k-points, spin-polarised): 3.8 min on 16 vCPUs (Intel Xeon)."]}}